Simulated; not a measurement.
{"formula": "CuGeSiP3", "space_group": "Cm", "property": "quasiparticle band gap", "method": {"name": "G₀W₀ from HSE06 with the DFT code's correction for the incomplete basis, without phonons or spin–orbit coupling", "program": "The DFT code, with the basis correction from", "known_error": "In our tests on 40 compounds of Cu, G₀W₀ from HSE06 with the basis correction and the self-energy's diagonal alone missed 27 measured band gaps by 0.2 eV on average (by 5% in the median) and by 0.9 at worst, and was too wide in 20 and too narrow in 7. It lay from 0.15 eV above to 0.96 eV above the 13 measured optical gaps, which excitons can lower, and differed from them by 14% in the median. Spin–orbit coupling was included in 1 of those tests."}, "notes": ["Coordinates of k are in the reciprocal axes of the conventional cell."], "caution": "The crystal's structure or ground state is in some doubt; see the notes after the results.", "values": {"band_gap_eV": 0.59, "gap_type": "indirect, but nearly direct", "valence_top_at": "zone-boundary point k = (1, 0, 0)", "conduction_bottom_at": "near k = (0.67, 0, 0.33)", "least_direct_gap_eV": 0.63, "least_direct_gap_at": "zone-boundary point k = (1, 0, 0)", "numerical_error_eV": 0.25, "quasiparticle_weight_at_valence_top": 0.77, "quasiparticle_weight_at_conduction_bottom": 0.79, "gap_between_the_same_states_in_HSE06_eV": 0.39, "gap_between_the_same_states_with_bare_exchange_eV": 5.8}, "structure": {"cell": {"a": 12.36, "b": 3.73, "c": 5.319, "beta": 115.37}, "sites": [["Cu", "2a", 0, 0, 0], ["Ge", "2a", 0.3354, 0, 0.3246], ["Si", "2a", 0.6616, 0, 0.6485], ["P", "2a", 0.1611, 0, 0.9029], ["P", "2a", 0.5031, 0, 0.2412], ["P", "2a", 0.8335, 0, 0.5943]], "relaxed_in": "r²SCAN", "starting_structure": "a calculated one from the Open Quantum Materials Database"}, "ground_state": {"method": "r²SCAN", "program": "dft", "energy_above_hull_meV_per_atom": 7, "band_gap_eV": 0.0, "magnetic_order": "none"}, "notes_on_the_results": {"notes": ["Other k-points, in another valley or along a flat band, lie so near an edge in energy that whether the gap is direct is too close to tell. Taken at face value, the valence band is 0.03 eV lower at a point near k = (0.5, 0, 0) than at the zone-boundary point k = (1, 0, 0), and the conduction band is 0.05 eV higher at the zone-boundary point k = (1, 0, 0) than at a point near k = (0.67, 0, 0.33).", "On 144 k-points, with the screening and the empty bands cut off at 100 eV, G₀W₀'s gap is an unconverged 0.33 eV between the final edge states. Extrapolating the mesh, from 72 and 144 points, changes that by +0.03 eV. The DFT code's own correction for the incomplete basis, taken from two further runs on that finer mesh, one without it and one with it and with the program's own choice of bands and screening cutoff, changes it by +0.22 eV. The numerical error is about ±0.25 eV, mostly from the basis. The basis's share of that error isn't measured for this crystal, but is taken as 40% of the correction, and at least 0.25 eV.", "The compact d levels of Cu converge very slowly with the basis in GW, so where they form a band edge, the gap rests on the DFT code's correction for that basis, and may be off by a few tenths of an eV.", "As is usual, this G₀W₀ takes only the self-energy's diagonal, and linearises the quasiparticle equation. The weights Z are from the runs without the basis correction.", "The DFT code gives the quasiparticle levels and their correction for the basis, and our own scripts extrapolate them in k-points and interpolate them onto a denser mesh of k-points.", "The remaining notes are on the crystal's structure and ground state.", "The ground state's bands, in r²SCAN, touch or overlap only slightly, and that functional can close a real gap."]}, "run_times": {"this_property": ["G₀W₀@HSE06 quasiparticle energies with their ground state, 2 runs (6 atoms, 278 bands, 100 eV screening cutoff): 54 s (72 k-points) and 1.8 min (144 k-points) on 16 vCPUs (Intel Xeon).", "r²SCAN single point with band energies (6 atoms, 384 k-points, bands at 49 k-points): 26 s on 4 vCPUs (Intel Xeon).", "G₀W₀@HSE06 quasiparticle energies without the basis correction, with their ground state (6 atoms, 144 k-points, 278 bands, 100 eV screening cutoff): 3.0 min on 4 vCPUs (Intel Xeon).", "G₀W₀@HSE06 quasiparticle energies with the basis correction, with their ground state (6 atoms, 144 k-points, 178 bands, 100 eV screening cutoff): 3.1 min on 4 vCPUs (Intel Xeon).", "Together these used 69 vCPU-minutes."]}}